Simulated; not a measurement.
{"formula": "Na3SbO(PO4)2", "space_group": "P2_12_12_1", "property": "spin–orbit splittings at the band edges", "method": {"name": "r²SCAN with spin–orbit coupling", "program": "dft", "known_error": "In our tests on 11 semiconductors with no atom heavier than tellurium, r²SCAN's split-off energies were typically 5% under the measured ones (in Carrier and Wei, arXiv:cond-mat/0403409), while its gaps are usually too narrow, and its spin splittings have had only one test against measurement (Sakano et al., arXiv:1205.3005)."}, "notes": ["The bands, and so the gap, were made self-consistent with spin–orbit coupling, with no atom moved.", "Coordinates of k are in the reciprocal axes of the conventional cell.", "The remaining notes are on the crystal's structure and ground state.", "The gap in r²SCAN is typically 20 to 30% too narrow, by our tests."], "values": {"r²SCAN_gap_without_the_coupling_eV": 3.7, "r²SCAN_gap_with_the_coupling_eV": 3.71, "valence_top_at": "near k = (0.33, 0.33, 0)", "conduction_bottom_at": "Γ", "valence_spin_splitting_meV": 0, "conduction_spin_splitting_meV": 0, "conduction_spin_splitting_coefficient_α_eV_Å": "under 0.05"}, "structure": {"cell": {"a": 6.991, "b": 9.287, "c": 12.363}, "sites": [["Na", "4a", 0.1243, 0.1073, 0.1549], ["Na", "4a", 0.1867, 0.2547, 0.7574], ["Na", "4a", 0.2436, 0.5852, 0.5142], ["Sb", "4a", 0.0238, 0.7464, 0.0038], ["P", "4a", 0.2251, 0.3745, 0.2979], ["P", "4a", 0.2342, 0.9695, 0.4209], ["O", "4a", 0.0448, 0.289, 0.3442], ["O", "4a", 0.0477, 0.0419, 0.4712], ["O", "4a", 0.0915, 0.696, 0.8531], ["O", "4a", 0.0951, 0.9533, 0.9855], ["O", "4a", 0.2068, 0.5303, 0.3304], ["O", "4a", 0.2226, 0.3045, 0.5558], ["O", "4a", 0.2393, 0.8155, 0.457], ["O", "4a", 0.2384, 0.3379, 0.1808], ["O", "4a", 0.2502, 0.0076, 0.8014]], "relaxed_in": "r²SCAN", "starting_structure": "a calculated one from the Materials Project"}, "ground_state": {"method": "r²SCAN", "program": "dft", "energy_above_hull_meV_per_atom": 0, "magnetic_order": "none"}, "notes_on_the_results": {"notes": ["Without the coupling, neither edge is a threefold level that lies clear of the other bands, so no split-off energy is given.", "Spins at the valence edge: the band's two branches lie within 1 meV of each other. The edge lies 0.188 Å⁻¹ from the zone-boundary point k = (0.5, 0.5, 0), where time reversal makes them meet, and 5.5 meV higher than the band there. That is more than the splitting, so the edge has been moved by something else, and no linear coefficient describes it.", "Spins at the conduction edge: the band's two branches lie within 1 meV of each other. Near Γ they have no splitting that is linear in k, or one with a coefficient under 0.05 eV Å."]}, "run_times": {"this_property": ["r²SCAN+SOC single point with band energies (60 atoms, 12 k-points, with a search for the band edges over many further k-points): 11 min on 16 vCPUs (Intel Xeon)."]}}